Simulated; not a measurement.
{"title": "First ligand exchange, on amorphous InGaZnO₄ with 6.9 OH per nm²: AlMe₂Cl monomer binds at O–H and loses Me as CH₄", "sort": "first ligand exchange", "process": "Steps of this sort occur in a precursor's half-cycle of atomic layer deposition. These molecules and this surface are one of many combinations that were calculated for comparison, and need not be a working process.", "equation": "O–H* + AlMe₂Cl → O–AlMeCl* + CH₄", "notation": "A star marks what is bound to the surface. Me is methyl. AlMe₂Cl arrives as a monomer. Such compounds can form dimers or chains, and the energies leave out what it takes to part those.", "surface": "amorphous InGaZnO₄ with 6.9 OH per nm²", "molecules": ["AlMe₂Cl, chlorodimethylaluminium (DMAC)", "CH₄, methane"], "series": [{"series": "on several surfaces: AlMe₂Cl monomer binds at X–H and loses Me as CH₄", "what_changes": "the surface", "here": "amorphous InGaZnO₄ with 6.9 OH per nm²"}, {"series": "on amorphous InGaZnO₄ with 6.9 OH per nm²: a precursor of Al binds at O–H and loses Me as CH₄", "what_changes": "the rest of the precursor", "here": "AlMe₂Cl monomer"}, {"series": "on amorphous InGaZnO₄ with 6.9 OH per nm²: AlMe₂Cl monomer loses one Me after another, the first as it arrives from the gas", "what_changes": "the number of ligands already lost", "here": 0}], "method": {"slab": "The slab was cut from a glass that the learned potential PET-MAD-S 1.6 quenched from the melt, and that r²SCAN+rVV10 relaxed to zero stress. Its lower part is held, and carries three split water molecules. That potential placed the water, and annealed the slab, and r²SCAN+rVV10 then chose among several forms. This is one patch of 1.2 nm² of one glass, whose sites differ from each other and from other patches'. For this record DFT relaxed all but the 49 held atoms of the slab's 105 (Ga₁₂In₁₂Zn₁₂H₁₄O₅₅), in a periodic cell of 10.83 by 10.76 Å at 88° (1.16 nm²) that is 30 Å high. Any DFT that went into making the slab beforehand, as for its lattice constants, was done in our DFT code, another plane-wave PAW code.", "dft": "Plane-wave PAW DFT in VASP 6.6.1, with a cutoff of 500 eV, the Γ point alone, Gaussian smearing of 0.01 eV and a dipole correction. Each gas is one molecule in a box, at the same cutoff. The PAW datasets are VASP's Al, C_GW_new, Cl_h, Ga_d, H_GW, In_d, O_GW_new and Zn_GW, whose projectors are applied in real space on slabs. Structures were converged on r²SCAN+rVV10's own forces, to 0.03 eV/Å unless a doubt says otherwise, by our optimiser, in which a learned potential only chooses the next point. Each energy is then a single point from a fresh start, with its total moment held at a whole number. Where a closed shell on a slab had orbitals that polarise easily, or a narrow gap, a start with opposed moments was tried too, and a triplet if that won, if the gap was narrow or, in r²SCAN+rVV10, if one atom had filled and empty levels close together. A molecule with a small gap was tried at other total moments. Other methods began from r²SCAN+rVV10's moments, and on a slab kept an open shell's total. The lowest state is given, and that search can miss a lower one. The values in HSE06-D3(BJ), rev-vdW-DF2 and RPBE are such single points on r²SCAN+rVV10's structures, and not those methods' own minima or saddles. RPBE has no dispersion term, so can put a state that dispersion binds, as it does a large adsorbed molecule, far too high. Short launches in RPBE start each run, seed its spins, and print the charges of r²SCAN+rVV10's orbitals, which they then hold still. Their energies and forces, of which VASP can warn, aren't used.", "search": "Paths were searched with the potential PET-MAD (PET-MAD-S 1.6, learned from r²SCAN without spin), with D3(BJ) added. From 32 choices of reacting atoms it relaxed 224 poses with the bonds half made, tried to climb from 33 of them to saddles, and drove the bonds from 20 other starts, and found 27 paths, repeats included. The choices were of these sorts: at an OH bonded to one Ga, with that group's own hydrogen; at an OH bonded to two Zn, with that group's own hydrogen; at an OH bonded to one Ga and one In, with that group's own hydrogen; at an OH bonded to one Ga, with the proton of a neighbour, an OH bonded to one Ga; at an OH bonded to two Zn, with the proton of a neighbour, an OH bonded to one In and one Zn; at an OH bonded to one Ga, with the proton of a neighbour, an OH bonded to two Zn; at an OH bonded to one Ga and one In, with the proton of a neighbour, an OH bonded to one Ga and one In; at an OH bonded to one Ga and one In, with that group's own hydrogen, from a start that also touches an OH bonded to two Zn; and 3 more. A second learned potential made 192 further searches for saddles and relaxed 200 poses of the adsorbed gas. 8 of the lowest paths were then tried in DFT. A path, or another reaction altogether, may exist.", "zero_point_terms": "They are harmonic, from the vibrations of 18 atoms at and around the reacting bonds, with all the others held. Each is for r²SCAN+rVV10's own states, and needn't suit a method whose value is between others. DFT's are from central differences of 0.03 Å, which soften the turning of an X–H, so that a free H₂'s or HF's reads up to about 200i cm⁻¹. "}, "known_errors": ["This sort of step missed our check against measurements. Against 4 measured apparent activation energies, of silanes with silica's OH and of water with Al–CH₃, with zero-point terms added, r²SCAN+rVV10 was off by 0.27 eV on average (31% of their mean size), and too low in 2. On the same structures the error was 0.26 eV (30%) in HSE06-D3(BJ), 0.28 eV (33%) in rev-vdW-DF2, 0.48 eV (56%) in RPBE. Of 5 differences over 0.3 eV between those cases, r²SCAN+rVV10 had the right sign in 3, and was off by 0.45 eV (55%) on average. One reference was measured in supercritical CO₂, and one is our slope through two measured rates. No barrier of a metal precursor, or on a nitride, was checked. As a rough test of energies, one molecule's ligand exchanges in r²SCAN+rVV10 released this share of a whole cycle's measured heat, which includes the film's condensation: 72% for Al₂O₃. These checks, and any counts of repeated searches, are from calculations in our DFT code, another code. On our DFT code's structures for 81 cases, VASP's barriers and energies differed from that code's by a mean 0.016 eV in r²SCAN+rVV10 (1.4% of their mean size), by 0.009 eV or less in HSE06-D3(BJ) and RPBE (under 1%), and by 0.031 eV in rev-vdW-DF2 (3%). In the 38 quickest of 64 cases that were repeated whole, r²SCAN+rVV10's values differed by a median 0.013 eV (1%). But three of those searches ended with another path or site, and had values up to fourfold, or 1.5 eV, apart.", "In 97 random steps of this kind, searched with one potential, a second search with twice the tries found a path more than 0.1 eV lower, or one with no barrier, in 16, where barriers averaged 0.9 eV. Three slower ones hadn't ended, and neither search can find a mechanism that wasn't among its routes.", "In our DFT code, a finer k-mesh moved barriers and reaction energies by under 0.01 eV on average (under 1%), and by 0.17 eV at most.", "Energies are electronic ones, extrapolated to no smearing, with no zero-point, thermal or entropy terms and no spin–orbit coupling. They hold for this slab and coverage, and the slab's size wasn't varied for this case."], "reacting_bonds": {"where_the_product's_search_began": "at an OH bonded to two Zn, with the proton of a neighbour, an OH bonded to one In and one Zn", "bonds_to_form": ["H101–C107", "Al106–O94"], "bonds_to_break": ["O100–H101", "Al106–C107"], "pairs_that_the_search_drew_together": ["H95–O100"], "bonds_free_to_break_or_stay": ["O94–H95"]}, "outcome": "No path for this step was found, so the barrier is unknown. One search ended thus: “The search hadn't ended after 316 DFT calculations.” The product is the lowest that a separate search with the potential found, relaxed by DFT.", "values": [{"quantity": "barrier", "definition": "No path was found.", "eV": null}, {"quantity": "adsorption energy", "definition": "The energy of the adsorbed complex less that of the reactants apart. It's negative where the gas binds. The value includes a change of the surface's own, in which O67–Zn73 and Zn75–O100 parted. Places near the reacting sites were searched, and DFT also began from the lowest pose of a separate search over the whole face.", "eV": {"r²SCAN+rVV10": -2.34, "HSE06-D3(BJ)": -2.34, "rev-vdW-DF2": -2.01, "RPBE": -0.92}, "agreement": "The slab's 3 methods with dispersion agree on the sign, and span 0.33 eV, or 14% of r²SCAN+rVV10's value. RPBE, without dispersion, has the same sign as r²SCAN+rVV10.", "zero_point_term_to_add_eV": {"r²SCAN+rVV10": 0.08}}, {"quantity": "reaction energy", "definition": "The energy of the products apart less that of the reactants apart. It's negative where the step releases energy.", "eV": {"r²SCAN+rVV10": -3.38, "HSE06-D3(BJ)": -3.33, "rev-vdW-DF2": -3.17, "RPBE": -2.65}, "agreement": "The slab's 3 methods with dispersion agree on the sign, and span 0.21 eV, or 6% of r²SCAN+rVV10's value. RPBE, without dispersion, has the same sign as r²SCAN+rVV10.", "zero_point_term_to_add_eV": {"r²SCAN+rVV10": 0.05}}], "notes": ["HSE06-D3(BJ)'s exact exchange is on VASP's coarser grid (PRECFOCK = Fast). "], "states": {"about": "All of these are r²SCAN+rVV10's, unless a key names another method. An atom's number is its place in the cell, and a bonded neighbour is any atom within about 1.3 times the sum of the covalent radii, which at a saddle can be a mere contact. Energies count from the surface before the step, with any arriving gas far away. Stiff vibrations are the harmonic ones above 1300 cm⁻¹, of the atoms around the reacting bonds alone. A slab's gap and edges are those of the whole thin slab at its k-points, surface states and underside included, so they aren't the material's own. Where a molecule has no bound empty level, its LUMO is a state of its box. The dipole is the whole cell's, and is positive where its positive end is on top. Bader's charges are from VASP's smooth valence density, in basins that critic2 found, and in tests lay up to 0.23 e from those of our DFT code (about 6% of Si's, and 10% of H's). ", "in_order": [{"state": "the surface before the step", "is": "a minimum", "lengths_Å": {"O100–H101": 0.97, "H95–O100": 3.72, "O94–H95": 0.96}, "stiff_vibrations_per_cm": [3692, 3812], "bonded_neighbours_Å": {"O94": "H95 0.96, Zn62 1.96, Zn73 2.00", "H95": "O94 0.96", "O100": "H101 0.97, In63 2.11, Zn75 2.16", "H101": "O100 0.97"}, "bader_charges_e": {"O94": -1.27, "H95": 0.61, "O100": -1.29, "H101": 0.64}, "gap_eV": {"r²SCAN+rVV10": 1.87, "HSE06-D3(BJ)": 3.0}, "band_edges_from_the_vacuum_eV": {"r²SCAN+rVV10": {"highest_filled": -5.87, "lowest_empty": -4.0}, "HSE06-D3(BJ)": {"highest_filled": -6.69, "lowest_empty": -3.68}}, "dipole_e_Å": -0.35}, {"state": "the arriving gas", "is": "a molecule of AlC₂H₆Cl", "lengths_Å": {"Al106–C107": 1.94}, "bonded_neighbours_Å": {"Al106": "C111 1.94, C107 1.94, Cl115 2.11", "C107": "H110 1.09, H109 1.09, H108 1.10, Al106 1.94"}, "bader_charges_e": {"Al106": 2.27, "C107": -0.69}, "homo_lumo_gap_eV": {"r²SCAN+rVV10": 5.8, "HSE06-D3(BJ)": 6.48}}, {"state": "the adsorbed complex", "is": "a minimum off the path, the lowest that was found with the gas whole, which may lie at another site", "energy_eV": -2.34, "lengths_Å": {"Al106–C107": 1.97, "Al106–O100": 1.82, "Cl115–Zn73": 2.42}, "bonded_neighbours_Å": {"Zn73": "O69 1.86, O94 1.95, O80 2.05, Cl115 2.42", "O100": "H101 0.97, Al106 1.82, In63 2.17", "Al106": "O100 1.82, C111 1.95, C107 1.97, Cl115 2.29", "C107": "H110 1.09, H109 1.10, H108 1.10, Al106 1.97", "Cl115": "Al106 2.29, Zn73 2.42"}, "bader_charges_e": {"Zn73": 1.28, "O100": -1.44, "Al106": 2.35, "C107": -0.63, "Cl115": -0.76, "sum over the atoms from the gas": 0.1}, "gap_eV": {"r²SCAN+rVV10": 2.22, "HSE06-D3(BJ)": 3.17}, "dipole_e_Å": -0.65, "other_bonds_since_the_reactants": "Ga58–O67, Zn73–Cl115 and O100–Al106 formed, and O67–Zn73 and Zn75–O100 parted"}, {"state": "the surface after the step", "is": "a minimum", "lengths_Å": {"Al106–O94": 1.74, "H95–O100": 1.0, "O94–H95": 2.78}, "stiff_vibrations_per_cm": [1438, 1442, 3012, 3086, 3090, 3092], "bonded_neighbours_Å": {"O94": "Al106 1.74, Zn73 1.92, Zn62 1.95", "H95": "O100 1.00", "O100": "H95 1.00, Al106 1.80, In63 2.18", "Al106": "O94 1.74, O100 1.80, C111 1.94, Cl115 2.30"}, "bader_charges_e": {"O94": -1.43, "H95": 0.66, "O100": -1.44, "Al106": 2.39}, "gap_eV": {"r²SCAN+rVV10": 2.04, "HSE06-D3(BJ)": 2.99}, "band_edges_from_the_vacuum_eV": {"r²SCAN+rVV10": {"highest_filled": -6.82, "lowest_empty": -4.77}, "HSE06-D3(BJ)": {"highest_filled": -7.5, "lowest_empty": -4.51}}, "dipole_e_Å": -0.89, "other_bonds_since_the_reactants": "In63–Cl115 and O100–Al106 formed, and Ga51–O68 and Zn75–O100 parted"}, {"state": "the leaving gas", "is": "a molecule of CH₄", "lengths_Å": {"H101–C107": 1.09}, "bonded_neighbours_Å": {"H101": "C107 1.09", "C107": "H108 1.09, H101 1.09, H109 1.09, H110 1.09"}, "bader_charges_e": {"H101": -0.05, "C107": 0.14}, "homo_lumo_gap_eV": {"r²SCAN+rVV10": 9.68, "HSE06-D3(BJ)": 10.15}}]}, "structures": {"about": "Positions in Å of the reacting groups and the atoms that hold them, with the vacuum along +z. The slab is periodic in its plane, so two bonded atoms may be printed a cell apart. The minima and saddles are r²SCAN+rVV10's.", "the surface before the step": "Zn62 9.55 11.06 15.75; In63 12.63 13.32 16.11; Zn73 10.28 8.41 16.24; Zn75 12.72 10.30 15.20; O94 9.96 10.03 17.37; H95 9.31 9.95 18.07; O100 12.56 11.43 17.03; H101 11.78 11.17 17.55", "the surface after the step": "Zn62 9.47 10.99 15.74; In63 12.81 13.49 16.30; Zn73 10.27 8.55 16.53; Zn75 12.63 10.18 15.03; O94 10.32 10.29 17.35; H95 10.45 13.03 16.93; O100 11.16 12.97 17.63; Al106 11.28 11.33 18.36; C111 11.10 11.19 20.28; H112 11.42 10.21 20.65; H113 10.06 11.32 20.60; H114 11.70 11.94 20.80; Cl115 13.51 11.21 17.82"}, "run_times": ["search for the step's paths with the learned potential PET-MAD and D3(BJ) (115 atoms): 6,803 s on 16 vCPUs (AMD EPYC).", "first guesses at the step's saddles with the learned potential PET-MAD and D3(BJ) (115 atoms): 589 s on 16 vCPUs (AMD EPYC).", "searches for saddles and their ends with a learned potential, and not DFT, 3 runs (115 atoms): 24 to 318 s each on one shared H100.", "turning groups about their bonds, with no energies: 4 s on 4 vCPUs (AMD EPYC).", "relaxations with a learned potential, and not DFT, 2 runs (110 to 115 atoms): 35 to 51 s each on one shared H100.", "checks of the proposed structures with the learned potential PET-MAD and D3(BJ), 2 runs (115 atoms): 52 to 284 s each on 8 vCPUs (AMD EPYC).", "r²SCAN+rVV10 relaxation in VASP, with the learned potential PET-MAD choosing the steps, 10 runs (105 to 115 atoms): 792 to 5,025 s each on 32 vCPUs (AMD EPYC, Intel Xeon).", "r²SCAN+rVV10 single point in VASP, after a rough start in RPBE, 10 runs (105 to 115 atoms): 616 to 1,317 s each on 32 vCPUs (AMD EPYC, Intel Xeon).", "r²SCAN+rVV10 relaxation of a molecule in VASP, with the learned potential PET-MAD choosing the steps, 3 runs (5 to 10 atoms): 79 to 507 s each on 8 vCPUs (AMD EPYC).", "r²SCAN+rVV10 single point of a molecule in VASP, after a rough start in RPBE, 3 runs (5 to 10 atoms): 82 to 121 s each on 8 vCPUs (AMD EPYC).", "r²SCAN+rVV10 search for saddles and their ends in VASP, with the learned potential PET-MAD choosing the steps (115 atoms): 86,486 s on 32 vCPUs (AMD EPYC).", "search for the lowest product with the learned potential PET-MAD and D3(BJ) (115 atoms): 590 s on 16 vCPUs (AMD EPYC).", "relaxations with the learned potential PET-MAD and D3(BJ) (110 atoms): 159 s on 16 vCPUs (AMD EPYC).", "rev-vdW-DF2 single point of a molecule in VASP, after a rough start in RPBE, 2 runs (5 to 10 atoms): 64 to 107 s each on 8 vCPUs (AMD EPYC).", "RPBE single point of a molecule in VASP, after a rough start in RPBE, 2 runs (5 to 10 atoms): 18 to 69 s each on 8 vCPUs (AMD EPYC).", "HSE06-D3(BJ) single point of a molecule in VASP, after a rough start in RPBE, 2 runs (5 to 10 atoms): 24 to 46 s each on 8 vCPUs (AMD EPYC).", "rev-vdW-DF2 single point in VASP, after a rough start in RPBE, 3 runs (105 to 115 atoms): 635 to 2,870 s each on 16 vCPUs (AMD EPYC).", "RPBE single point in VASP, after a rough start in RPBE, 3 runs (105 to 115 atoms): 386 to 476 s each on 16 vCPUs (AMD EPYC, Intel Xeon).", "HSE06-D3(BJ) single point in VASP, after a rough start in RPBE, 3 runs (105 to 115 atoms): 1,090 to 1,284 s each on 32 vCPUs (AMD EPYC, Intel Xeon).", "r²SCAN+rVV10 force constants by finite differences in VASP, 3 runs (105 to 115 atoms): 10,077 to 30,148 s each on 32 vCPUs (AMD EPYC, Intel Xeon).", "r²SCAN+rVV10 force constants by finite differences in VASP, 2 runs (5 to 10 atoms): 2,053 to 2,296 s each on 8 vCPUs (AMD EPYC)."]}